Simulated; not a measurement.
{"formula": "Nb2NiRuSn2", "space_group": "I-42d", "property": "point defect", "of": {"defect": "C on Sn's site"}, "method": {"name": "HSE06 supercell at one k-point, with the atoms held where r²SCAN left them after a search in PBEsol, and corrected for its size", "program": "VASP 6.6.1, with our DFT code for the band gap and the permittivities, and pydefect 0.10.1 for the correction"}, "notes": ["Charges from +4 to −2 were calculated, in a supercell of 60 atoms whose images lie 11.4 Å apart. There, at one mean-value k-point, away from Γ, VASP relaxed 26 defect structures with PBEsol, and then, with r²SCAN, the best at each charge that the defect held. A relaxation stops, often at its first step in the second functional, once it is predicted to gain under 4 meV more in the first or 8 meV in the second, and that gain is counted. One that runs out of steps may have up to 50 meV left. The size correction (after Kumagai and Oba) uses a static permittivity of 35 to 36 by axis.", "An electron that might trap itself beside it wasn't sought. Only the nearest neighbours are listed, so longer bonds may be left out.", "The remaining notes are on the crystal's structure and ground state.", "In an intermetallic compound, boride, carbide or silicide of a transition metal, the gap in r²SCAN can be too wide as well as too narrow."], "caution": "Some of these results are doubtful; see the notes after them.", "values": {"host_band_gap_eV": 0.57, "stable_charges": null, "transition_levels": [{"charges": "+4/+3", "above_valence_band_eV": 0.19, "below_conduction_band_eV": 0.38}, {"charges": "+3/0", "above_valence_band_eV": null, "below_conduction_band_eV": null}]}, "structure": {"cell": {"a": 6.085, "c": 12.134}, "sites": [["Nb", "8d", 0.2532, 0.25, 0.125], ["Ni", "4a", 0, 0, 0], ["Ru", "4b", 0, 0, 0.5], ["Sn", "8d", 0.7626, 0.25, 0.125]], "relaxed_in": "r²SCAN", "starting_structure": "a calculated one from the Open Quantum Materials Database"}, "ground_state": {"method": "r²SCAN", "program": "our DFT code", "energy_above_hull_meV_per_atom": 0, "magnetic_order": "none"}, "notes_on_the_results": {"notes": ["VASP then ran HSE06 on five of the defect's structures and on the perfect cell, with the atoms held. Those are the states that were stable in r²SCAN or might become so, and the hybrid hasn't tested any other charge. The valence-band top is the perfect cell's highest level, moved by r²SCAN's step from its k-point to the true top, and the gap of 0.6 eV is HSE06's by our DFT code. These values leave out spin–orbit coupling, which hardly changes the ground state's gap.", "The study in r²SCAN has these doubts. The closed shell at a charge of +2 came out unstable beside a stable open one, from whose structure it wasn't started. So a lower form or spin of it may have been missed, and its energy and levels aren't settled. That charge may be the lowest in mid-gap, so the energy there isn't settled. The hybrid ran only on its structures, so a level beside a charge of +2 isn't settled here either.", "As the Fermi level rises through the gap, the defect's charge seems to go from +4 to +3, then 0. (+4/+3) lies 0.19 eV above the valence-band top and 0.38 eV below the conduction-band bottom. (+3/0) isn't settled, and came out 0.22 eV above the valence-band top and 0.35 eV below the conduction-band bottom. It takes more than one electron at once (negative U), and there the charge +2 lies 0.13 eV higher and +1 lies 0.21 eV higher. No negative state was found to be stable in the gap.", "Counting from the valence-band top, the study from r²SCAN's energies, in the same gap, has (+4/+3) at 0.26 eV; (+3/0) at 0.32 eV. Not all of that study's levels are settled.", "At a charge of 0, it has 2 Ru at 2.14 Å, 3 Nb at 2.54 to 2.68 Å and 1 Ni at 2.56 Å, where Sn had 2 Ni at 2.59 Å, 2 Ru at 2.68 Å and 6 Nb at 2.99 to 3.10 Å (of which 3 Nb are now 3.31 to 3.51 Å away and 1 Ni is now 3.40 Å away), and lies 0.8 Å off the site. At a charge of +3, with one unpaired electron and 74% of the atoms' spin on four Nb and one Ru, it has 1 Ni at 1.97 Å, 2 Ru at 2.03 to 2.09 Å and 3 Nb at 2.40 to 3.11 Å, where Sn had 2 Ni at 2.59 Å, 2 Ru at 2.68 Å and 6 Nb at 2.99 to 3.10 Å (of which 3 Nb are now 3.34 to 3.72 Å away and 1 Ni is now 3.49 Å away), and lies 0.9 Å off the site, and 2 Ru atoms have moved 0.6 to 0.9 Å towards the defect's site. At a charge of +4, it has 1 Ni at 1.96 Å, 2 Ru at 2.01 to 2.10 Å and 3 Nb at 2.34 to 3.06 Å, where Sn had 2 Ni at 2.59 Å, 2 Ru at 2.68 Å and 6 Nb at 2.99 to 3.10 Å (of which 3 Nb are now 3.37 to 3.90 Å away and 1 Ni is now 3.35 Å away), and lies 0.9 Å off the site, and one Ru atom has moved 1.0 Å towards the defect's site.", "That near the valence-band top, and at so high a charge, (+4/+3) and (+3/0) may not lie in the gap at all, given the error of the correction for the cell's size."], "on_the_method": {"known_error": "This sort of defect wasn't checked systematically, but donors' levels deeper than 0.1 eV were 0.3 eV from measured ones on average, and anion vacancies' 0.5 eV."}}, "run_times": {"this_property": ["Our DFT code, r²SCAN single point (12 atoms, 75 k-points): 10 s on 4 vCPUs (AMD EPYC).", "Our DFT code, HSE06 single point with band energies (12 atoms, 75 k-points, bands at 5 k-points): 2.4 min on 16 vCPUs (AMD EPYC).", "Our DFT code, r²SCAN single point with band energies (12 atoms, 75 k-points, bands at 4 k-points): 8 s on 4 vCPUs (AMD EPYC).", "Our DFT code, r²SCAN DFPT Γ-point phonons, permittivity and Born charges with their ground state (12 atoms, 200 k-points, further k-points of its own for the field's response): 2.6 min on 16 vCPUs (AMD EPYC).", "pydefect, finite-size charge corrections, 32 runs: 2 to 4 s each on 4 vCPUs, summing to 76 s.", "Its runs, timed or not, include those on the perfect crystal, and the semilocal search for the defect's structures."]}}